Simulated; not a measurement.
{"formula": "Sn2GeSi", "space_group": "I-42d", "property": "elastic stiffness", "method": {"name": "r²SCAN, from the stresses under strains of about 1% with the atoms relaxed, at 0 K", "program": "dft", "known_error": "In our tests of r²SCAN on semiconductors and insulators without moments, the bulk modulus was typically 6% from the measured one (167 crystals), and the shear modulus 4%, mostly too high (57)."}, "notes": ["The constants are the independent ones, in Voigt's notation, with x along a and y in the plane of a and b.", "The first three moduli are a polycrystal's, as Hill's means of Reuss's and Voigt's bounds, and they give the sound speeds and the Debye temperature. The hydrostatic bulk modulus is a single crystal's, in the limit of zero pressure. The minimum conductivity is Cahill's estimate of what vibrations alone would carry in the same solid fully disordered, at high temperature, and isn't the crystal's.", "An elastically stable crystal can still have unstable vibrations.", "The values leave out spin–orbit coupling.", "The remaining notes are on the crystal's structure and ground state.", "The ground state's two gaps alone don't show whether spin–orbit coupling has inverted the bands.", "With spin–orbit coupling a gap in r²SCAN is usually too narrow, unless the bands are inverted, so it needn't be nearer the real one than the gap without."], "caution": "The crystal's structure or ground state is in some doubt; see the notes after the results.", "values": {"bulk_modulus_GPa": 59.1, "shear_modulus_GPa": 39.3, "young_modulus_GPa": 96.6, "poisson_ratio": 0.23, "elastically_stable": true, "elastic_constants_GPa": {"C11": 96.9, "C12": 40.1, "C13": 40.3, "C33": 96.9, "C44": 49.0, "C66": 48.9}, "density_g_per_cm3": 5.02, "hydrostatic_bulk_modulus_GPa": 59.1, "bulk_modulus_bounds_GPa": [59.1, 59.1], "shear_modulus_bounds_GPa": [37.9, 40.7], "universal_anisotropy_index": 0.37, "bulk_over_shear_modulus": 1.5, "young_moduli_along_x_y_z_GPa": [73.3, 73.3, 73.2], "linear_compressibilities_along_x_y_z_per_TPa": [5.64, 5.64, 5.62], "longitudinal_sound_speed_km_per_s": 4.71, "transverse_sound_speed_km_per_s": 2.8, "mean_sound_speed_km_per_s": 3.1, "debye_temperature_K": 304, "minimum_lattice_thermal_conductivity_W_per_m_K": 0.62}, "structure": {"cell": {"a": 6.071, "c": 12.134}, "sites": [["Sn", "8d", 0.2558, 0.25, 0.125], ["Ge", "4a", 0, 0, 0], ["Si", "4b", 0, 0, 0.5]], "relaxed_in": "r²SCAN", "starting_structure": "a calculated one from the Alexandria database"}, "ground_state": {"method": "r²SCAN", "program": "dft", "energy_above_hull_meV_per_atom": 91, "magnetic_order": "none"}, "notes_on_the_results": {"notes": ["The remaining notes are on the crystal's structure and ground state.", "In r²SCAN, a gap as narrow as this crystal's is often half the real one, or less."]}, "run_times": {"this_property": ["r²SCAN relaxation in a fixed cell for the elastic constants, 2 runs (8 atoms, 11×11×11 k-mesh, 3 steps): 69 s to 2.3 min each on 16 vCPUs.", "r²SCAN relaxation in a fixed cell for the elastic constants, 2 runs (8 atoms, 11×11×11 k-mesh): 2.8 min (4 steps) and 4.4 min (5 steps) on 4 vCPUs.", "Together these used 84 vCPU-minutes."]}}